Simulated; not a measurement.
{"formula": "BaYbFe4O7", "space_group": "P2_1", "property": "Bader charges", "method": {"name": "r²SCAN+U (U = 2.5 eV on Fe), with Bader's analysis of the density", "program": "our DFT code", "known_error": "In our tests on over 100 crystals, our DFT code's and VASP's mean charges of an element differed by 0.01 e in the median, and by about 0.3 e at most, in perchlorates, where our DFT code's match a calculation with all the electrons."}, "notes": ["Sites are numbered by element in the order of the structure's list, and are given only where an element's atoms differ by 0.05 e or more.", "A Bader charge is not an oxidation state: in a salt it's usually smaller, and in an alloy it also counts how the atoms share the space.", "Our own script averages the atoms' charges, and gives any maximum of the density on a bond between two like atoms of a non-metal or metalloid to those atoms.", "The values leave out spin–orbit coupling.", "The remaining notes are on the crystal's structure and ground state.", "r²SCAN binds trivalent Yb too weakly, by about 0.6 eV for each Yb atom beyond its usual error, and divalent YbCl₂ by 0.4, in our tests against measurement. It also puts Yb's filled 4f levels too high, which narrows the gap of a compound of divalent Yb or closes it.", "Beside the open 4f shell of trivalent Ce, Eu or Yb, the gap in r²SCAN+U usually opens at the 4f levels, and was 4 to 8 times too narrow in our tests on five oxides.", "r²SCAN+U can choose the wrong magnetic order, or give one to a crystal that really has none.", "With a U, an order of the d orbitals can distort a crystal far more than it really does."], "caution": "The crystal's structure or ground state is in some doubt; see the notes after the results.", "values": {"mean_charges_e": {"Ba": 1.58, "Yb": 2.1, "Fe": 1.47, "O": -1.36}, "charges_of_unlike_sites_e": {"Fe1": 1.73, "Fe2": 1.42, "Fe3": 1.37, "Fe4": 1.35, "O1": -1.35, "O2": -1.36, "O3": -1.38, "O4": -1.34, "O5": -1.36, "O6": -1.38, "O7": -1.39}, "mean_basin_volumes_Å3": {"Ba": 24.1, "Yb": 12.6, "Fe": 10.7, "O": 14.2}}, "structure": {"cell": {"a": 6.232, "b": 9.126, "c": 6.285, "beta": 91.11}, "sites": [["Ba", "2a", 0.2363, 0, 0.2676], ["Yb", "2a", 0.2447, 0.2521, 0.7501], ["Fe", "2a", 0.0113, 0.8738, 0.771], ["Fe", "2a", 0.2384, 0.6273, 0.4911], ["Fe", "2a", 0.2845, 0.6313, 0.9715], ["Fe", "2a", 0.4987, 0.8706, 0.7339], ["O", "2a", 0.0279, 0.243, 0.4579], ["O", "2a", 0.0488, 0.7795, 0.0383], ["O", "2a", 0.2254, 0.4968, 0.7379], ["O", "2a", 0.2352, 0.4969, 0.2322], ["O", "2a", 0.2458, 0.0007, 0.7197], ["O", "2a", 0.4356, 0.2199, 0.0527], ["O", "2a", 0.461, 0.7716, 0.4431]], "relaxed_in": "r²SCAN+U (U = 2.5 eV on Fe)", "starting_structure": "a calculated one from the Materials Project"}, "ground_state": {"method": "r²SCAN+U", "program": "our DFT code", "energy_above_hull_meV_per_atom": 30, "magnetic_order": "ferrimagnetic"}, "notes_on_the_results": {"notes": ["The remaining notes are on the crystal's structure and ground state.", "The crystal's relaxation began in space group I-4 with 13 atoms in the primitive cell, and didn't keep that symmetry.", "One compound that might be among its lowest competing phases, Yb₄Fe₉O₁₇ (structure by analogy, space group C2, with 30 atoms in its primitive cell), went uncalculated, so the energy above the hull may be too low.", "The lowest calculated mixture of competing phases rests on the fitted energy of Fe, with which that metal's compounds are usually off by 0.1 eV for each of its atoms, and seldom by over 0.3. Alloys and other metal-rich compounds of Fe are left out in r²SCAN+U, and one of them might lower the mixture.", "Against the structure on which the magnetic orders were first compared, the lowest one's relaxation strains the crystal by up to 2.4% and shifts atoms by up to 0.20 Å.", "The ground state's band edges weren't searched for again with spin–orbit coupling, so its gap with that may be too wide."]}, "run_times": {"this_property": ["Our DFT code, r²SCAN+U single point with Bader charges (26 atoms, 96 k-points, spin-polarised): 5.4 min on 16 vCPUs (AMD EPYC)."]}}